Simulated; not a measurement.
{"formula": "Ca2B2O5", "space_group": "P2_12_12_1", "property": "elastic stiffness", "method": {"name": "r²SCAN, from the stresses under strains of about 1% with the atoms relaxed, at 0 K", "program": "dft", "known_error": "In our tests of r²SCAN on semiconductors and insulators without moments, the bulk modulus was typically 6% from the measured one (167 crystals), and the shear modulus 4%, mostly too high (57)."}, "notes": ["The constants are the independent ones, in Voigt's notation, with x along a and y in the plane of a and b.", "The first three moduli are a polycrystal's, as Hill's means of Reuss's and Voigt's bounds, and they give the sound speeds and the Debye temperature. The hydrostatic bulk modulus is a single crystal's, in the limit of zero pressure. The minimum conductivity is Cahill's estimate of what vibrations alone would carry in the same solid fully disordered, at high temperature, and isn't the crystal's.", "An elastically stable crystal can still have unstable vibrations.", "The remaining notes are on the crystal's structure and ground state.", "The gap in r²SCAN is typically 20 to 30% too narrow, by our tests."], "structure": {"cell": {"a": 3.545, "b": 6.342, "c": 19.217}, "sites": [["Ca", "4a", 0.2045, 0.1988, 0.2893], ["Ca", "4a", 0.2027, 0.058, 0.5619], ["B", "4a", 0.1439, 0.4984, 0.5825], ["B", "4a", 0.1845, 0.2841, 0.8437], ["O", "4a", 0.0019, 0.2019, 0.9039], ["O", "4a", 0.1879, 0.5154, 0.3523], ["O", "4a", 0.2007, 0.4422, 0.5153], ["O", "4a", 0.2072, 0.3596, 0.635], ["O", "4a", 0.2094, 0.1745, 0.7832]], "relaxed_in": "r²SCAN", "starting_structure": "a measured one from the Crystallography Open Database"}, "values": {"bulk_modulus_GPa": 92.1, "shear_modulus_GPa": 41.8, "young_modulus_GPa": 109, "poisson_ratio": 0.3, "elastically_stable": true, "elastic_constants_GPa": {"C11": 120, "C12": 54.7, "C13": 65.6, "C22": 197, "C23": 64.9, "C33": 159, "C44": 50.5, "C55": 34.1, "C66": 34.4}, "density_g_per_cm3": 2.79, "hydrostatic_bulk_modulus_GPa": 90.2, "bulk_modulus_bounds_GPa": [90.2, 93.9], "shear_modulus_bounds_GPa": [40.6, 43.1], "universal_anisotropy_index": 0.35, "bulk_over_shear_modulus": 2.2, "young_moduli_along_x_y_z_GPa": [87.8, 162, 116], "linear_compressibilities_along_x_y_z_per_TPa": [5.58, 2.56, 2.95], "longitudinal_sound_speed_km_per_s": 7.27, "transverse_sound_speed_km_per_s": 3.87, "mean_sound_speed_km_per_s": 4.32, "debye_temperature_K": 562, "minimum_lattice_thermal_conductivity_W_per_m_K": 1.6}, "measured": ["Measured on Ca2B2O5 (P21/c): density 2.85 g/cm³."], "ground_state": {"method": "r²SCAN", "program": "dft", "energy_above_hull_meV_per_atom": 0, "magnetic_order": "none"}, "run_times": {"this_property": ["r²SCAN relaxation in a fixed cell for the elastic constants, 7 runs (36 atoms, 48 k-points): from 25 s (3 steps) to 64 s (6 steps) on 16 vCPUs (AMD EPYC), summing to 5.0 min."]}}